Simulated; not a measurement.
{"formula": "Pd3AgZn12", "space_group": "P4/mmm", "property": "relaxed structure and formation energy", "method": {"name": "r²SCAN", "program": "dft", "known_error": "On alloys and other crystals with few anions or none in our tests, it missed measured formation enthalpies by 0.05 eV per atom and volumes by 1.5% on average. Its competing phases and elements may have used any of our builds. Put on one zero, their energies agreed within 0.13 meV per atom in nine of ten, but about one magnetic run in fifty ended in another state."}, "notes": ["A learned potential took the relaxation's first steps, and DFT finished it. No distortion of lower symmetry was looked for, except any that an order of spins or orbitals brings, so the crystal may be unstable against one.", "The hull is built from a list of measured and predicted phases of these elements, in the same method. Most of those were relaxed by a learned potential and then loosely by DFT, which in a few left the potential's cell as it was.", "In our tests the cohesive energies of 22 transition metals missed by 0.4 eV per atom on average, and a compound carries its elements' errors in proportion.", "The states at the Fermi level are averaged over about 0.1 eV.", "A label such as Pd1 counts that element's sites, in the structure's order.", "The formation energy is relative to fcc Pd (ferromagnetic in r²SCAN, unlike the real metal; the moments lower that metal by about 10 meV per Pd atom), fcc Ag and hcp Zn.", "Our list of phases has no other structure of this formula, so none was compared."], "values": {"formation_energy_eV_per_atom": -0.268, "energy_above_hull_meV_per_atom": 30, "cohesive_energy_eV_per_atom": 2.32, "band_gap_eV": 0.0, "states_at_fermi_level_per_eV_per_atom": 0.28, "unenhanced_sommerfeld_coefficient_mJ_per_K2_per_mol_of_atoms": 0.65, "density_g_per_cm3": 8.93, "volume_Å3_per_atom": 14.09, "magnetic_order": "none", "dimensions_of_bonding": 3, "is_polar": false, "nearest_neighbours_Å": {"Pd–Zn": 2.69, "Zn–Zn": 2.69, "Ag–Zn": 2.71}, "neighbours": {"Pd1 and Pd2": "12 Zn at 2.69 to 2.71 Å [cuboctahedron]", "Ag": "12 Zn (4 at 2.71 and 8 at 2.77 Å) [cuboctahedron]", "Zn1, Zn3 and Zn4": "8 Zn at 2.69 to 2.71 Å and 4 Pd at 2.69 to 2.71 Å [cuboctahedron]", "Zn2": "4 Ag at 2.71 Å and 8 Zn at 2.77 Å [cuboctahedron]", "Zn5": "2 Pd at 2.69 Å, 8 Zn (2 at 2.70, 4 at 2.71 and 2 at 2.77 Å) and 2 Ag at 2.77 Å [cuboctahedron]"}, "shortest_distances_of_other_pairs_Å": {"Pd–Pd": 3.8, "Ag–Ag": 3.83, "Pd–Ag": 3.88}, "lowest_mixture_of_other_formulas": [{"formula": "PdZn3", "space_group": "I4/mmm", "share_of_atoms": 0.567, "formation_energy_eV_per_atom": -0.376, "structure_is_from": "the Materials Project"}, {"formula": "Pd2Zn11", "space_group": "I-43m", "share_of_atoms": 0.298, "formation_energy_eV_per_atom": -0.261, "structure_is_by_analogy": true}, {"formula": "Ag6Zn7", "space_group": "R-3m", "share_of_atoms": 0.135, "formation_energy_eV_per_atom": -0.052, "structure_is_from": "Alexandria"}], "energy_above_that_mixture_meV_per_atom": 30}, "structure": {"cell": {"a": 3.832, "c": 15.348}, "sites": [["Pd", "1a", 0, 0, 0], ["Pd", "2g", 0, 0, 0.2474], ["Ag", "1b", 0, 0, 0.5], ["Zn", "1c", 0.5, 0.5, 0], ["Zn", "1d", 0.5, 0.5, 0.5], ["Zn", "2h", 0.5, 0.5, 0.2462], ["Zn", "4i", 0, 0.5, 0.1233], ["Zn", "4i", 0, 0.5, 0.37]], "relaxed_in": "r²SCAN", "before_relaxation": {"source": "a calculated one from the Alexandria database", "space_group": "P4/mmm", "cell": {"a": 3.909, "c": 15.382}, "sites": [["Pd", "1a", 0, 0, 0], ["Pd", "2g", 0, 0, 0.2471], ["Ag", "1b", 0, 0, 0.5], ["Zn", "1c", 0.5, 0.5, 0], ["Zn", "1d", 0.5, 0.5, 0.5], ["Zn", "2h", 0.5, 0.5, 0.2471], ["Zn", "4i", 0, 0.5, 0.1232], ["Zn", "4i", 0, 0.5, 0.3704]]}}, "notes_on_the_results": {"notes": ["No lower state came from starting with parallel or opposed spins."]}, "run_times": {"relaxation_and_ground_state": ["The learned potential PET-MAD, first guess at the structure, which DFT may not use (16 atoms): 11 s on 4 vCPUs (AMD EPYC).", "r²SCAN single point, 5 runs (16 atoms): from 12 s (243 k-points, light settings) to 16 s (256 k-points, light settings) on 4 vCPUs (AMD EPYC), summing to 70 s.", "r²SCAN single point, 9 runs: from 8 s (16 atoms, 243 k-points, spin-polarised, light settings) to 25 s (32 atoms, 128 k-points, spin-polarised, light settings) on 16 vCPUs (AMD EPYC), summing to 2.3 min.", "r²SCAN relaxation, 2 runs (16 atoms): 12 s (196 k-points, 4 steps) and 38 s (972 k-points, 6 steps) on 16 vCPUs.", "r²SCAN single point with band energies (16 atoms, 200 k-points, bands at 111 k-points): 18 s on 16 vCPUs (AMD EPYC).", "Together these used 60 vCPU-minutes."]}}